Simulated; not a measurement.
{"formula": "ZrOTe", "space_group": "P4/nmm", "property": "point defect", "of": {"defect": "Cl on O's site"}, "method": {"name": "r²SCAN+rVV10 supercell at one k-point, searched from several starting structures in PBEsol, corrected for its size, and set against HSE06's band edges", "program": "VASP 6.6.1, with our DFT code for the band edges and the permittivity, and pydefect 0.10.1 for the correction"}, "notes": ["Charges from +1 to −1 were calculated, in a supercell of 48 atoms whose images lie 10.3 Å apart. There, at one mean-value k-point, away from Γ, VASP relaxed ten defect structures with PBEsol, and then, with r²SCAN+rVV10, the best at each charge that the defect held. A relaxation stops, often at its first step in the second functional, once it is predicted to gain under 4 meV more in the first or 8 meV in the second, and that gain is counted. One that runs out of steps may have up to 50 meV left. The size correction (after Kumagai and Oba) uses a static permittivity of 11 to 24 by axis.", "Only the nearest neighbours are listed, so longer bonds may be left out.", "The remaining notes are on the crystal's structure and ground state.", "With spin–orbit coupling a gap in r²SCAN+rVV10 is usually too narrow, so it needn't be nearer the real one than the gap without."], "caution": "Some of these results are doubtful; see the notes after them.", "structure": {"origin_choice": 2, "cell": {"a": 3.646, "c": 8.987}, "sites": [["Zr", "2c", 0.25, 0.25, 0.1334], ["O", "2a", 0.75, 0.25, 0], ["Te", "2c", 0.25, 0.25, 0.6818]], "relaxed_in": "r²SCAN+rVV10", "starting_structure": "a calculated one from the Alexandria database"}, "values": {"host_band_gap_eV": 1.29, "stable_charges": [1, 0], "further_charges_may_be_stable": true, "transition_levels": [{"charges": "+1/0", "above_valence_band_eV": 1.25, "below_conduction_band_eV": 0.04, "kind": "shallow donor"}], "formation_energy_with_fermi_level_at_valence_band_top_eV": {"+1": 1.85, "0": 3.1}, "formation_energy_with_fermi_level_in_mid_gap_eV": 2.5, "growth_for_these_energies": {"favours_the_defect": "most", "chemical_potentials_from_elements_at_0_K_eV": {"Cl": -2.31, "O": -4.96}, "in_equilibrium_with": ["the phases into which the crystal would decompose, in its place", "solid ZrO₂ from the Materials Project", "solid ZrCl₂ from the Materials Project"]}}, "ground_state": {"method": "r²SCAN+rVV10", "program": "our DFT code", "energy_above_hull_meV_per_atom": 21, "magnetic_order": "none"}, "notes_on_the_results": {"notes": ["Aligned by the mean electrostatic potential, HSE06's valence-band top lies 0.21 eV below r²SCAN+rVV10's, and its conduction-band bottom 0.25 eV above r²SCAN+rVV10's, whose gap is 0.84 eV with the supercell's settings. These values leave out spin–orbit coupling, which narrows the ground state's gap by 0.23 eV. Unless it is said below, a deep level stays put while those edges move, so its depth changes by that edge's shift.", "The level (+1/0) is shallow: no deeper state of its electron was found by a search that began in PBEsol, and a hydrogen-like model with a calculated band mass of 1.1 free-electron masses binds it by roughly 0.042 eV.", "At a charge of +1, it has 4 Zr at 2.49 Å and 4 O at 2.62 Å, where O had 4 Zr at 2.18 Å and 4 O at 2.58 Å.", "These energies put the crystal 21 meV per atom above its competing phases of other formulas, which is within the functional's error, so it is taken as level with them, which narrows the chemical potentials' range or fixes them.", "At a charge of −1 the extra electrons spread widely from each of the search's usual starting structures that settled in PBEsol, whose conduction band lies too low. So four distorted starting structures were relaxed again at a k-point where that band lies 0.20 eV higher. None gave a settled structure with those electrons localised in the gap. A DX centre isn't ruled out.", "Cl₂ and O₂ are taken as no richer than at 1000 K and 1 bar, and all else is at 0 K. The supercell's shape and volume were held, and the strain around this Cl reaches its images, so the formation energies may be too high or too low.", "The remaining notes are on the crystal's structure and ground state.", "At its size, the gap in r²SCAN+rVV10 is typically 20 to 40% too narrow, by our tests, and can be under half the real one."], "on_the_method": {"known_error": "Twenty donors' levels were 0.15 eV from measured ones on average, but the seven deeper than 0.1 eV were 0.4 off and the worst 1.4; formation energies were 0.5 eV off for Schottky and Frenkel pairs, nearly all in halides, and a like calculation of neutral oxygen vacancies was 0.8 eV off."}}, "run_times": {"this_property": ["Our DFT code, r²SCAN single point, 2 runs (6 atoms): 6 s (100 k-points) and 6 s (294 k-points) on 4 vCPUs (AMD EPYC).", "Our DFT code, r²SCAN single point with band energies, 2 runs (6 atoms, 196 k-points): 7 s (bands at 17 k-points) and 11 s (bands at 123 k-points) on 4 vCPUs (AMD EPYC).", "Our DFT code, HSE06 single point with band energies (6 atoms, 128 k-points, bands at 2 k-points): 37 s on 16 vCPUs (Intel Xeon).", "Our DFT code, r²SCAN single point with band energies (6 atoms, 144 k-points, bands at 4 k-points): 7 s on 4 vCPUs (Intel Xeon).", "Our DFT code, r²SCAN DFPT Γ-point phonons, permittivity and Born charges with their ground state (6 atoms, 196 k-points, 1,176-point k-mesh for the density and further k-points of its own for the field's response): 56 s on 16 vCPUs (Intel Xeon).", "pydefect, finite-size charge corrections, 9 runs: 2 s each on 4 vCPUs, summing to 18 s.", "Its runs, timed or not, include those on the perfect crystal, and any on an element, but not those behind its hull of competing phases."]}}